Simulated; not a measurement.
{"material": "amorphous Si₄₈C₂₂N₂₁B₉ at 2.613 g/cm³", "family": "covalent amorphous films", "design": {"base": "Si", "second": "N", "second_percent": 21, "third": "B", "third_percent": 9, "fourth": "C", "fourth_percent": 22, "packing": 97}, "nominal_atomic_percent": {"B": 9.0, "C": 22.0, "N": 21.0, "Si": 48.0}, "method": "One cell of this glass, which learned potentials quenched from the melt and DFT then relaxed. One cell's values scatter about the glass's. Springs hindered gas molecules from forming while it was hot, and where there is Si they also hinder any O from bonding to C or H. The density is an input. So fast a quench leaves far more dangling bonds than a real film has, and the composition may really crystallise or unmix. VASP then calculated the cells in r²SCAN+rVV10 at one k-point, without spin. A cell counts as relaxed if no force is over 0.15 eV/Å. A learned potential proposes how the ions follow a strain or a field, and directions in which it slides are pinned. That can leave one cell's modulus a fifth too high. The moduli are Voigt's averages, an upper bound. Neighbours are counted within 0.4 Å of the sum of their covalent radii but not across four-membered rings, and their means are over the atoms other than hydrogen. The mean bond length averages each kind of bond's median, and leaves out bonds to hydrogen. The formation energy is from the elements' crystals and molecules, whose runs had their own cutoff and k-meshes, with no correction. The electrons' responses are plain r²SCAN's. The spectrum is of independent electrons on a finer mesh, with the empty bands raised by HSE06's shift. The index is at 633 nm, from ε∞ in a finite field, with that spectrum's dispersion. A defect's absorption can pull a cell's index below √ε∞.", "check_against_measurements": {"summary": "Against measurements on deposited films, at their measured densities, this method's mean error, and its root-mean-square error in a change, were: Young's modulus 15% high and 31% (9 cases, and 4 with no value); index 31% high and 76% (10 cases, and 7 with no value); dielectric constant κ 4% low and 23% (13 cases, and 1 with no value). Over amorphous materials of all sorts, they were 1% high and 2% for 50 bond lengths, and 1% high and 13% for 53 coordination numbers. The index did no better than predicting no change. No formation energy or thermal conductivity was compared.", "properties": {"Young's modulus": {"bar": "missed, with an error in a change of 31%, against a bar of 22% and 143% for predicting no change", "least_change_taken_as_resolved": "37%"}, "dielectric constant κ": {"bar": "missed, with an error in a change of 23%, against a bar of 15% and 40% for predicting no change", "least_change_taken_as_resolved": "27%"}, "mean bond length": {"bar": "missed, with an error in a change of 2.7% among films, against a bar of 2% and 22% for predicting no change", "least_change_taken_as_resolved": "4%"}, "mean coordination number": {"bar": "missed, with an error in a change of 13% (15% among films), against a bar of 10% and 69% for predicting no change", "least_change_taken_as_resolved": "17%"}}, "failed": {"refractive index": "an error in a change of 76%, against a bar of 3.5% and 18% for predicting no change"}}, "atoms_in_the_cell": {"B": 9, "C": 22, "N": 21, "Si": 48}, "density_g_per_cm3": 2.613, "youngs_modulus_gpa": 177.253, "mean_coordination": 3.66, "mean_bond_length_angstrom": 1.909, "formation_energy_ev_per_atom": -0.198, "pressure_gpa": -7.314, "bulk_modulus_gpa": 92.817, "shear_modulus_gpa": 74.998, "failures": [], "structure_from_the_learned_potential": {"cubic_cell_side_angstrom": 10.839, "positions_angstrom": {"B": [[4.206, 7.71, 9.456], [5.076, 8.696, 4.084], [6.192, 2.311, 3.084], [0.765, 4.754, 1.607], [3.528, 4.613, 5.987], [5.894, 5.413, 7.11], [3.831, 1.045, 0.523], [5.577, 5.412, 9.669], [7.635, 8.029, 10.599]], "C": [[4.978, 8.437, 7.962], [3.843, 0.598, 9.815], [1.061, 10.147, 10.782], [3.968, 4.456, 4.502], [6.69, 10.372, 9.095], [10.166, 0.297, 6.077], [7.954, 9.089, 6.61], [3.188, 3.469, 8.782], [9.35, 5.422, 9.856], [5.724, 8.591, 2.553], [0.842, 4.39, 0.099], [0.307, 7.502, 0.091], [1.254, 3.907, 2.821], [7.996, 7.44, 4.075], [4.237, 5.627, 6.957], [4.499, 0.022, 1.595], [8.547, 4.135, 1.316], [9.197, 6.299, 6.949], [1.366, 6.09, 8.297], [6.365, 5.419, 2.898], [10.74, 8.843, 8.172], [10.645, 8.322, 5.152]], "N": [[4.841, 8.646, 10.526], [0.836, 5.665, 5.358], [7.574, 2.432, 3.543], [4.847, 7.371, 4.864], [7.723, 7.16, 0.922], [4.301, 6.19, 9.66], [2.768, 1.558, 3.628], [1.039, 1.848, 9.748], [1.773, 0.042, 7.881], [5.87, 4.604, 10.831], [3.987, 9.764, 4.258], [6.506, 5.376, 8.429], [5.862, 2.899, 1.783], [5.225, 1.637, 3.991], [9.174, 4.748, 4.259], [2.935, 2.22, 0.809], [2.846, 8.167, 1.527], [6.618, 5.427, 5.817], [2.479, 8.121, 6.332], [7.701, 7.662, 9.198], [2.694, 8.254, 9.386]], "Si": [[2.081, 3.076, 10.306], [8.323, 0.142, 6.136], [8.063, 4.062, 3.091], [3.88, 2.57, 4.621], [6.93, 7.174, 2.5], [7.089, 8.81, 4.991], [0.273, 10.158, 4.859], [1.612, 7.955, 8.065], [5.453, 5.686, 4.508], [0.093, 4.283, 4.509], [6.9, 1.171, 8.156], [1.976, 0.372, 9.564], [6.856, 8.796, 8.109], [4.22, 7.474, 6.529], [8.288, 1.729, 10.012], [7.734, 10.094, 10.678], [1.881, 2.146, 2.268], [3.009, 4.871, 2.919], [5.159, 4.531, 1.66], [1.885, 8.461, 0.088], [1.334, 7.31, 5.012], [7.021, 3.343, 0.497], [8.271, 5.904, 5.317], [4.403, 1.876, 8.51], [2.444, 3.16, 6.976], [10.362, 9.092, 10.092], [0.528, 0.35, 1.394], [0.357, 5.926, 9.894], [0.089, 3.103, 6.696], [2.683, 9.855, 5.419], [6.44, 10.356, 1.982], [8.831, 5.858, 0.773], [7.886, 0.675, 3.721], [10.797, 6.775, 1.826], [10.415, 1.834, 8.795], [9.813, 10.395, 2.845], [2.199, 7.084, 2.762], [9.769, 3.763, 10.672], [4.899, 9.891, 9.326], [4.105, 0.421, 3.341], [9.663, 8.096, 3.562], [3.283, 5.34, 8.521], [0.051, 10.677, 7.652], [8.163, 6.073, 8.577], [9.618, 8.162, 6.769], [4.398, 8.945, 1.312], [3.051, 0.787, 6.883], [0.14, 5.407, 6.996]]}}, "structure_relaxed_by_dft": {"cubic_cell_side_angstrom": 10.839, "positions_angstrom": {"B": [[4.175, 7.716, 9.488], [5.093, 8.699, 4.08], [6.169, 2.306, 3.103], [0.763, 4.781, 1.598], [3.497, 4.667, 5.956], [5.879, 5.425, 7.113], [3.836, 1.037, 0.533], [5.586, 5.411, 9.675], [7.629, 8.046, 10.607]], "C": [[4.973, 8.46, 7.961], [3.834, 0.586, 9.836], [0.98, 10.186, 10.766], [3.932, 4.495, 4.477], [6.706, 10.384, 9.115], [10.223, 0.305, 6.049], [7.972, 9.093, 6.618], [3.2, 3.454, 8.767], [9.361, 5.358, 9.868], [5.734, 8.579, 2.556], [0.874, 4.397, 0.106], [0.289, 7.498, 0.07], [1.247, 3.933, 2.818], [7.997, 7.428, 4.094], [4.217, 5.641, 6.951], [4.521, 0.031, 1.591], [8.554, 4.157, 1.383], [9.207, 6.264, 6.963], [1.371, 6.06, 8.298], [6.369, 5.396, 2.915], [10.743, 8.811, 8.151], [10.634, 8.316, 5.146]], "N": [[4.829, 8.647, 10.533], [0.848, 5.651, 5.365], [7.55, 2.413, 3.555], [4.842, 7.379, 4.852], [7.73, 7.139, 0.93], [4.294, 6.185, 9.674], [2.724, 1.555, 3.599], [1.038, 1.851, 9.683], [1.841, 10.806, 7.874], [5.891, 4.602, 10.838], [3.998, 9.77, 4.249], [6.493, 5.369, 8.431], [5.868, 2.893, 1.797], [5.164, 1.686, 4.001], [9.174, 4.731, 4.288], [2.906, 2.198, 0.811], [2.817, 8.22, 1.539], [6.601, 5.429, 5.821], [2.472, 8.12, 6.321], [7.707, 7.633, 9.204], [2.667, 8.252, 9.411]], "Si": [[2.085, 3.063, 10.286], [8.358, 0.154, 6.166], [8.039, 4.063, 3.132], [3.808, 2.611, 4.563], [6.934, 7.155, 2.519], [7.099, 8.834, 4.995], [0.277, 10.146, 4.815], [1.601, 7.932, 8.078], [5.441, 5.693, 4.507], [0.11, 4.288, 4.49], [6.982, 1.203, 8.236], [1.971, 0.352, 9.566], [6.87, 8.792, 8.122], [4.222, 7.49, 6.527], [8.513, 1.779, 10.056], [7.744, 10.043, 10.697], [1.795, 2.143, 2.243], [3.009, 4.908, 2.872], [5.18, 4.518, 1.66], [1.833, 8.515, 0.105], [1.315, 7.298, 5.02], [7.056, 3.32, 0.519], [8.274, 5.899, 5.334], [4.427, 1.867, 8.543], [2.489, 3.136, 6.942], [10.322, 9.072, 10.058], [0.183, 0.652, 1.11], [0.347, 5.909, 9.899], [0.135, 3.008, 6.637], [2.687, 9.855, 5.389], [6.464, 10.345, 1.973], [8.791, 5.826, 0.731], [7.891, 0.653, 3.77], [10.806, 6.807, 1.82], [10.446, 1.762, 8.678], [9.827, 10.434, 2.83], [2.182, 7.125, 2.747], [9.808, 3.683, 10.816], [4.915, 9.899, 9.339], [4.1, 0.435, 3.326], [9.642, 8.115, 3.55], [3.276, 5.338, 8.534], [0.113, 10.62, 7.613], [8.167, 6.042, 8.592], [9.616, 8.129, 6.77], [4.401, 8.959, 1.318], [3.085, 0.73, 6.917], [0.146, 5.361, 7.0]]}}, "run_times": ["melt and quenches on learned NEPs in LAMMPS, and an anneal on PET-MAD-S 1.6, 6 runs (100 atoms): 4,963 to 5,049 s each on 4 vCPUs (AMD EPYC).", "r²SCAN+rVV10 relaxation in VASP, 6 runs (100 atoms): 303 to 1,634 s each on 16 vCPUs (AMD EPYC, Intel Xeon).", "r²SCAN response to a field in VASP, 4 runs (100 atoms): 1,109 to 2,362 s each on 16 vCPUs (AMD EPYC, Intel Xeon).", "r²SCAN+rVV10 force constants in VASP, 4 runs (100 atoms): 487 to 1,419 s each on 16 vCPUs (AMD EPYC, Intel Xeon).", "r²SCAN+rVV10 elastic constants in VASP, 6 runs (100 atoms): 440 to 1,117 s each on 16 vCPUs (AMD EPYC, Intel Xeon).", "HSE06 levels in VASP, 4 runs (100 atoms): 77 to 151 s each on 16 vCPUs (AMD EPYC, Intel Xeon).", "r²SCAN optical spectrum in VASP, 4 runs (100 atoms): 370 to 678 s each on 16 vCPUs (AMD EPYC, Intel Xeon)."]}